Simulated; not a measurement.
{"formula": "V2WRh9", "space_group": "R-3m", "property": "Bader charges", "method": {"name": "r²SCAN, with Bader's analysis of the density", "program": "our DFT code", "known_error": "In our tests on over 100 crystals, our DFT code's and VASP's mean charges of an element differed by 0.01 e in the median, and by about 0.3 e at most, in perchlorates, where our DFT code's match a calculation with all the electrons."}, "notes": ["A Bader charge is not an oxidation state: in a salt it's usually smaller, and in an alloy it also counts how the atoms share the space.", "Our own script averages the atoms' charges, and gives any maximum of the density on a bond between two like atoms of a non-metal or metalloid to those atoms.", "Electrons between the atoms, as in an electride, count as an atom's unless the density has a maximum there.", "The values leave out spin–orbit coupling."], "values": {"mean_charges_e": {"V": 1.29, "W": 1.11, "Rh": -0.41}, "mean_basin_volumes_Å3": {"V": 9.2, "W": 12.9, "Rh": 14.7}}, "structure": {"cell": {"a": 5.397, "c": 19.492}, "sites": [["V", "6c", 0, 0, 0.2181], ["W", "3a", 0, 0, 0], ["Rh", "9e", 0.5, 0, 0], ["Rh", "18h", 0.1665, 0.8335, 0.5552]], "relaxed_in": "r²SCAN", "starting_structure": "a calculated one, made by putting other elements into a structure from the Materials Project or the Crystallography Open Database and relaxing it with the learned potential PET-OMat"}, "ground_state": {"method": "r²SCAN", "program": "our DFT code", "energy_above_hull_meV_per_atom": 2, "magnetic_order": "none"}, "run_times": {"this_property": ["Our DFT code, r²SCAN single point with Bader charges (12 atoms, 675 k-points): 35 s on 4 vCPUs (AMD EPYC)."]}}